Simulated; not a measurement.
{"formula": "SrAgScTe3", "space_group": "P2_1/m", "property": "Seebeck coefficient against doping and temperature", "of": {"carriers": "electrons"}, "method": {"name": "Boltzmann equation at a constant relaxation time, on HSE06's bands with spin–orbit coupling, as our own script fitted them to its levels and r²SCAN's", "program": "The DFT code and BoltzTraP2 26.3.1", "known_error": "In our tests on 16 doped crystals with gaps under 1 eV in r²SCAN, it missed 66 measured coefficients by 20 μV/K in the median, and nine in ten by under 70. Our checks add no k-points between the lines that a note describes, so a value can occasionally be off by several times what they show, above all where many bands cross near an edge, as in a supercell."}, "notes": ["Each mass is that of one parabolic band with as many electrons and the same conductivity or Seebeck coefficient. Those are of the electrons alone, and count the undoped crystal's own among them.", "While one sign of carrier conducts, the coefficient depends on how the relaxation time changes with energy, and not on its length. The second set of values has scattering in proportion to the density of states, which in doped crystals missed measurements by more, nearly always falling short, and sometimes had the wrong sign.", "The highest power factor is sought among the dopings of 10¹⁷ to 10²¹ per cm³ that give the coefficient the carriers' own sign, and leave the Fermi level within 0.5 eV of the gap.", "Doping only moves the Fermi level in the static crystal's bands, which is crude at 10²¹ per cm³. Phonon drag and polarons are left out, and whether the crystal can be so doped or so heated isn't calculated.", "The remaining notes are on the crystal's structure and ground state.", "r²SCAN+rVV10 puts Cu's and Ag's filled d levels too high, so such a compound's gap is typically 0.6 to 1.1 eV too narrow, and can close.", "With spin–orbit coupling a gap in r²SCAN+rVV10 is usually too narrow, so it needn't be nearer the real one than the gap without."], "caution": "Some of these results are doubtful; see the notes after them.", "structure": {"cell": {"a": 8.539, "b": 4.307, "c": 9.882, "beta": 104.96}, "sites": [["Ag", "2e", 0.0809, 0.25, 0.0857], ["Sr", "2e", 0.207, 0.25, 0.7598], ["Sc", "2e", 0.6791, 0.25, 0.6645], ["Te", "2e", 0.0971, 0.25, 0.371], ["Te", "2e", 0.5616, 0.25, 0.3548], ["Te", "2e", 0.7252, 0.25, 0.968]], "relaxed_in": "r²SCAN+rVV10", "starting_structure": "a calculated one from the Alexandria database"}, "values": {"net_doping_per_cm3": [1e+18, 1e+19, 1e+20, 1e+21], "seebeck_coefficient_microvolt_per_K": {"300 K": [-436, -244, -86, null], "600 K": [-523, -326, -141, null], "900 K": [-449, -370, -180, -48]}, "seebeck_coefficient_with_scattering_by_density_of_states_microvolt_per_K": {"300 K": [-382, -193, -66, null], "600 K": [-479, -284, -115, null], "900 K": [-414, -331, -147, 12]}, "seebeck_coefficient_by_axis_microvolt_per_K": {"best conducting": {"300 K": [-440, -248, -89, null], "600 K": [-528, -331, -146, null], "900 K": [-454, -376, -187, -60]}, "second": {"300 K": [-436, -243, -85, null], "600 K": [-521, -325, -139, null], "900 K": [-504, -367, -175, -26]}, "third": {"300 K": [-402, -206, -31, null], "600 K": [-464, -268, -81, null], "900 K": [119, -300, -132, null]}}, "conductivity_over_relaxation_time_1e18_per_ohm_m_s": {"300 K": [0.061, 0.61, 5.5, null], "600 K": [0.056, 0.56, 5.2, null], "900 K": [0.063, 0.52, 4.9, 32]}, "conductivity_over_relaxation_time_by_axis_1e18_per_ohm_m_s": {"best conducting": {"300 K": [0.088, 0.87, 8.3, null], "600 K": [0.083, 0.83, 8.0, null], "900 K": [0.097, 0.79, 7.7, 58]}, "second": {"300 K": [0.087, 0.86, 7.8, null], "600 K": [0.079, 0.79, 7.4, null], "900 K": [0.084, 0.72, 6.8, 37]}, "third": {"300 K": [0.0091, 0.086, 0.44, null], "600 K": [0.0057, 0.055, 0.35, null], "900 K": [0.0089, 0.04, 0.29, 1.9]}}, "undoped_seebeck_coefficient_microvolt_per_K": {"600 K": -21, "900 K": -44}, "undoped_seebeck_coefficient_with_scattering_by_density_of_states_microvolt_per_K": {"600 K": 79, "900 K": -45}, "undoped_seebeck_coefficient_by_axis_microvolt_per_K": {"best conducting": {"600 K": 19, "900 K": -45}, "second": {"600 K": -206, "900 K": -158}, "third": {"600 K": 345, "900 K": 301}}, "undoped_conductivity_over_relaxation_time_1e18_per_ohm_m_s": {"600 K": 0.0014, "900 K": 0.035}, "undoped_conductivity_over_relaxation_time_by_axis_1e18_per_ohm_m_s": {"best conducting": {"600 K": 0.0022, "900 K": 0.054}, "second": {"600 K": 0.0015, "900 K": 0.038}, "third": {"600 K": 0.00052, "900 K": 0.013}}, "undoped_carriers_of_each_sign_per_cm3": {"600 K": 1.3e+16, "900 K": 3.6e+17}, "fermi_level_above_the_conduction_band_bottom_eV": {"300 K": [-0.07, 0.0, 0.11, null], "600 K": [-0.19, -0.07, 0.09, null], "900 K": [-0.32, -0.15, 0.06, 0.48]}, "conductivity_mass_in_electron_masses": {"300 K": [0.46, 0.46, 0.51, null], "600 K": [0.5, 0.51, 0.54, null], "900 K": [0.54, 0.54, 0.57, 0.87]}, "seebeck_mass_in_electron_masses": {"300 K": [0.64, 0.64, 0.65, null], "600 K": [0.63, 0.63, 0.6, null], "900 K": [0.6, 0.6, 0.58, 0.54]}, "highest_power_factor_over_relaxation_time_1e10_W_per_m_K2_s": {"300 K": 4.7, "600 K": 11, "900 K": 16}, "doping_at_that_power_factor_per_cm3": {"300 K": 4e+19, "600 K": 8e+19, "900 K": 1e+20}, "seebeck_coefficient_at_that_power_factor_microvolt_per_K": {"300 K": -137, "600 K": -158, "900 K": -165}, "gap_of_these_bands_eV": 0.81}, "ground_state": {"method": "r²SCAN+rVV10", "program": "dft", "energy_above_hull_meV_per_atom": 0, "magnetic_order": "none"}, "notes_on_the_results": {"notes": ["The bands are r²SCAN's, corrected by a fit to HSE06's own levels at 36 k-points. Near the edges the fit misses a point that is left out of it by about 2 meV, on average.", "The bands have a gap of 0.81 eV, against a gap of 0.45 eV in r²SCAN with spin–orbit coupling. HSE06 was made self-consistent on a thin k-mesh, which can widen a narrow gap by about 0.05 eV.", "Within 0.3 eV of their bottom, the conduction bands have minima at the zone-boundary point k = (0, 0, 0.5) (one valley). Here k is in the reciprocal axes of the conventional cell. Valleys with a barrier of under 15 meV between them count as one. Where two bands cross, the interpolation can make the crossing look like a valley.", "The sums count the calculated bands' states within 1.2 eV of the band edges, with BoltzTraP2's limit on the Fermi function's argument (fd._FD_XMAX) set to 60. For the second set, our script finds the mean squared velocity at each energy in bins of 0.005 meV, on up to eight randomly shifted k-meshes.", "BoltzTraP2 interpolated the bands from 373 k-points that symmetry leaves distinct, and misses further points near the edges by about 1 meV. The crystal's lattice planes lie up to 9.5 Å apart, so each k-point near a band edge was put on a line of 12 across the zone, at right angles to those planes. As a check, the sums were repeated with lines of half as many, and with a Fourier series that is smoother from one line to the next, each time with other random shifts. That changes the given tables of Seebeck coefficients and conductivities by 3% or less, with a coefficient's size taken as at least 86 μV/K and at most 500. Any that it changes by over 5%, or doesn't give, is null, as is an axis's coefficient wherever its conductivity is. So is any mass or power factor that rests on one, or itself changes by over 10%, or whose best doping isn't settled.", "The undoped crystal's own electrons and holes change the coefficient by 10 μV/K or more up to 10¹⁸ per cm³ at 900 K, and the second set's often at heavier doping and lower temperature too. Those values hang on the gap, and on giving electrons and holes the same relaxation time.", "The undoped values hang on the gap, and the coefficient above all on the assumption that electrons and holes have the same relaxation time. At 600 K the two sets disagree even in its sign, so the bands alone don't settle it. At 600 K they hold only for a perfect crystal, since a real one's defects can outnumber so few carriers. At 300 K so few carriers cross the gap that they aren't given.", "A Seebeck coefficient is also null where the Fermi level would lie over 0.5 eV beyond the gap, which wasn't calculated.", "The values without an axis are for grains of all orientations side by side. In so low a symmetry the axes are the conductivity's principal ones, which are found anew at each doping and temperature. It can conduct under 5% as well along the third as it does at best, so the coefficient there is of little use, and a few carriers of the other sign can set it."]}, "run_times": {"this_property": ["r²SCAN single point, 2 runs (12 atoms): 17 s (30 k-points) and 47 s (120 k-points) on 4 vCPUs (Intel Xeon).", "r²SCAN single point with band energies (12 atoms, 72 k-points, bands at 120 k-points): 33 s on 16 vCPUs (Intel Xeon).", "r²SCAN single point with band energies (12 atoms, 72 k-points, bands at 20 k-points): 44 s on 4 vCPUs (Intel Xeon).", "r²SCAN+SOC single point with band energies, 7 runs (12 atoms, 60 k-points): from 25 s (bands at 5 k-points) to 79 s (bands at 82 k-points) on 16 vCPUs (Intel Xeon), summing to 5.2 min.", "Gaussian-process model of a hybrid's correction to the bands, 3 runs: 2 to 3 s each on 4 vCPUs (Intel Xeon), summing to 7 s.", "HSE06+SOC single point with band energies, 3 runs (12 atoms, 12 k-points, light settings): from 1.8 min (bands at 9 k-points) to 3.5 min (bands at 12 k-points) on 32 vCPUs (Intel Xeon), summing to 8.1 min.", "r²SCAN+SOC single point with band energies, 3 runs (12 atoms, 60 k-points): from 63 s (bands at 58 k-points) to 84 s (bands at 59 k-points) on 16 vCPUs (Intel Xeon), summing to 3.7 min.", "BoltzTraP2, band interpolation and Boltzmann transport, 3 runs (12 atoms, 7 bands): from 7 s (373 irreducible k-points) to 9 s (289 irreducible k-points) on 4 vCPUs (AMD EPYC), summing to 24 s.", "BoltzTraP2, band interpolation and search for valleys (12 atoms, 7 bands, 203 irreducible k-points): 3 s on 4 vCPUs (AMD EPYC).", "Together these used 7.0 vCPU-hours."]}}